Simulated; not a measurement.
{"formula": "Cd0.25Zn0.75GeAs2", "space_group": "I-42d", "property": "random alloy", "of": {"alloy": "Cd1-xZnxGeAs2", "x": 0.75}, "method": {"name": "r²SCAN+rVV10 on a special quasirandom cell of 96 atoms, at 0 K and without the entropy of mixing; the gap is HSE06's without spin–orbit coupling, self-consistent on one k-point, plus what a dense mesh adds in the end members, and with degenerate band edges averaged", "program": "The DFT code, and icet 4.0 for the arrangement", "known_error": "In our tests on 14 alloys of tetrahedral semiconductors, the gap (with spin–orbit coupling, where that was calculated) was on average 0.2 eV narrower than the measured one (mostly at low temperature); outside the nitrides the bowing was on average 0.1 eV off, and usually too small; and six alloys' interaction parameters lay on average 0.03 eV from those fitted to phase diagrams, usually above."}, "notes": ["The distances are means over each shared site's 4 nearest atoms.", "Coordinates of k are in the reciprocal axes of the conventional cell."], "structure": {"cell": {"a": 5.721, "c": 11.205}, "sites": [[{"Cd": 0.25, "Zn": 0.75}, "4a", 0, 0, 0], ["Ge", "4b", 0, 0, 0.5], ["As", "8d", 0.2577, 0.25, 0.125]], "relaxed_in": "r²SCAN+rVV10", "starting_structure": "one between the relaxed CdGeAs2 and ZnGeAs2, both begun in the structure of CdGeAs2, which is a calculated one from the Materials Project"}, "values": {"band_gap_eV": 0.92, "band_gap_with_spin_orbit_eV": null, "gap_type": "direct", "valence_top_at": "Γ", "conduction_bottom_at": "Γ", "gaps_to_the_conduction_edge_at_other_points_eV": {"zone-boundary point k = (0.5, 0.5, 0)": 1.3}, "bowing_at_this_x_eV": 0.25, "end_members_gaps_in_this_structure_eV": {"CdGeAs2": 0.52, "ZnGeAs2": 1.12}, "mixing_energy_meV_per_atom": 6.4, "interaction_parameter_eV_per_shared_site": 0.136, "formation_energy_eV_per_atom": -0.188, "density_g_per_cm3": 5.43, "volume_Å3_per_atom": 22.92, "volume_above_vegards_law_percent": 0.0, "mean_nearest_neighbour_distances_Å": {"Cd–As": 2.6, "Zn–As": 2.45}}, "ground_state": {"method": "r²SCAN+rVV10", "program": "dft", "energy_above_hull_meV_per_atom": 6}, "notes_on_the_results": {"notes": ["The gap with spin–orbit coupling has no value, since an end member's gap in r²SCAN+rVV10 is too narrow for the coupling's change to be told. Taken as it stands, the coupling's change of −0.07 eV would give 0.85 eV.", "The structure is the supercell's average, in CdGeAs2's symmetry, and the atoms lie up to 0.17 Å from its sites. A learned potential took the relaxation's first steps, and DFT finished it.", "The formation energy is relative to hcp Zn, hcp Cd, diamond Ge and grey As."]}, "run_times": {"this_property": ["r²SCAN+rVV10 single point, 5 runs (8 atoms): from 4 s (75 k-points, light settings) to 9 s (256 k-points) on 4 vCPUs (AMD EPYC), summing to 35 s.", "r²SCAN+rVV10 relaxation (8 atoms, 200 k-points, 5 steps): 9 s on 16 vCPUs (AMD EPYC).", "r²SCAN+rVV10 single point with band energies, 3 runs (8 atoms, 147 k-points): from 8 s (bands at 3 k-points) to 13 s (bands at 70 k-points) on 4 vCPUs (AMD EPYC), summing to 30 s.", "The learned potential PET-MAD, first guess at the structure, which DFT may not use (8 atoms): 18 s on 4 vCPUs (AMD EPYC).", "r²SCAN+rVV10 single point, 7 runs (8 atoms): from 10 s (75 k-points, spin-polarised) to 14 s (96 k-points) on 4 vCPUs (AMD EPYC), summing to 82 s.", "r²SCAN+rVV10 relaxation, 3 runs (8 atoms): from 9 s (75 k-points, 2 steps) to 12 s (5×5×5 k-mesh, 5 steps) on 4 vCPUs (AMD EPYC), summing to 31 s.", "r²SCAN+rVV10 relaxation (96 atoms, 2×2×2 k-mesh, 4 steps): 2.4 min on 16 vCPUs (AMD EPYC).", "r²SCAN+rVV10 single point with band energies, 4 runs (8 atoms): from 8 s (12 k-points, bands at 4 k-points) to 16 s (147 k-points, bands at 70 k-points) on 4 vCPUs (AMD EPYC), summing to 43 s.", "r²SCAN+rVV10 single point with band energies (96 atoms, 1 k-point, bands at 3 k-points): 34 s on 16 vCPUs (AMD EPYC).", "The learned potential PET-MAD, relaxations of the shaken end members, with the choice of their supercell (96 atoms): 1.9 min on 4 vCPUs (AMD EPYC).", "HSE06 single point with band energies, 4 runs (8 atoms, bands at 4 k-points): from 20 s (12 k-points) to 31 s (75 k-points) on 16 vCPUs (AMD EPYC), summing to 94 s.", "icet and the learned potential PET-MAD, search for a special quasirandom structure, and its relaxation to start DFT from (96 atoms): 89 s on 4 vCPUs (AMD EPYC).", "r²SCAN+rVV10+SOC single point with band energies, 2 runs (8 atoms, 12 k-points, bands at 4 k-points): 19 to 23 s each on 4 vCPUs (AMD EPYC).", "HSE06 single point with unfolded bands (96 atoms, 1 k-point, bands at 2 k-points): 29 min on 32 vCPUs (AMD EPYC).", "Together these used 17 vCPU-hours.", "Its runs, timed or not, include those on its pure end members."]}}